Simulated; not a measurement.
{"formula": "Ba2CoGe2O7", "space_group": "P-42_1m", "property": "band gap and magnetic moments under pressure", "method": {"name": "r²SCAN+U (U = 2.3 eV on Co), from cells of slightly less and more volume with the shape and atoms relaxed, at 0 K", "program": "dft", "known_error": "In our tests of r²SCAN on nine mostly stiff crystals without moments, the gap's dE/d ln V was on average 1.0 eV from the measured one and its dE/dP 7 meV per GPa, though a soft crystal's error per GPa can be many times that, and those tests say nothing of a magnet's slopes."}, "notes": ["The remaining notes are on the crystal's structure and ground state.", "In our tests on oxides, the gap in r²SCAN with a U missed measured ones by 0.5 eV on average, and was about as often too wide as too narrow.", "r²SCAN+U can choose the wrong magnetic order, or give one to a crystal that really has none."], "caution": "Some of these results are doubtful; see the notes after them.", "values": {"gap_slope_with_pressure_meV_per_GPa": 7.8, "gap_slope_with_log_volume_eV": -0.64, "least_direct_gap_slope_with_log_volume_eV": -0.53, "log_moment_slope_with_log_volume": 0.01, "hydrostatic_bulk_modulus_GPa": 82.6}, "structure": {"cell": {"a": 8.398, "c": 5.564}, "sites": [["Ba", "4e", 0.1653, 0.6653, 0.4923], ["Co", "2a", 0, 0, 0], ["Ge", "4e", 0.3592, 0.8592, 0.0397], ["O", "2c", 0, 0.5, 0.8411], ["O", "4e", 0.3616, 0.8616, 0.7297], ["O", "8f", 0.0795, 0.1843, 0.8123]], "relaxed_in": "r²SCAN+U (U = 2.3 eV on Co)", "starting_structure": "a measured one from the Crystallography Open Database"}, "ground_state": {"method": "r²SCAN+U", "program": "dft", "energy_above_hull_meV_per_atom": 0, "band_gap_eV": 2.85, "magnetic_order": "antiferromagnetic"}, "notes_on_the_results": {"notes": ["With 2% less and more volume (steps of 0.02 in ln V), and the shape and atoms relaxed, in the same magnetic order, the pressure changes by +1.72 and −1.58 GPa, which is a bulk modulus of 82.6 GPa. Each 1% of volume changes a by 0.31% and c by 0.37%.", "The r²SCAN+U gap changes by +12 meV when squeezed and by −13 meV when stretched, so dE/d ln V is −0.64 eV and dE/dP is 7.8 meV per GPa.", "The least direct gap changes by +10 meV when squeezed and by −11 meV when stretched, so its dE/d ln V is −0.53 eV and its dE/dP is 6.4 meV per GPa.", "The integral of the spin density's size, which is 0.25 μB per atom, changes by −0.03% when squeezed and by +0.02% when stretched, so d ln m/d ln V is 0.01.", "A slope of under 1 eV in the volume is within the method's error, so even its sign is unsure."]}, "run_times": {"this_property": ["r²SCAN+U relaxation in a fixed cell, 5 runs (24 atoms, 175 k-points, spin-polarised): from 46 s (2 steps) to 1.8 min (5 steps) on 16 vCPUs (AMD EPYC), summing to 6.5 min.", "r²SCAN+U single point with band energies, 3 runs (24 atoms, 175 k-points, bands at 35 k-points, spin-polarised): 34 to 45 s each on 16 vCPUs (AMD EPYC), summing to 1.9 min.", "Together these used 2.2 vCPU-hours."]}}